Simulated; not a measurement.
{"formula": "Ba2Pt3O8", "space_group": "C2/m", "property": "Seebeck coefficient against doping and temperature", "of": {"carriers": "holes"}, "method": {"name": "Boltzmann equation at a constant relaxation time, on HSE06's bands with spin–orbit coupling, as our own script fitted them to its levels and r²SCAN's", "program": "The DFT code and BoltzTraP2 26.3.1", "known_error": "In our only tests with gaps over 1 eV in r²SCAN, on three oxides and TiCoSb, whose gaps reach 2.2 eV, it fell short of all 14 measured coefficients, typically by a third."}, "notes": ["BoltzTraP2 interpolated the bands from 149 k-points that symmetry leaves distinct, and misses further points near the edges by about 1 meV.", "Each mass is that of one parabolic band with as many holes and the same conductivity or Seebeck coefficient.", "The values without an axis are for grains of all orientations side by side. In so low a symmetry the axes are the conductivity's principal ones, which are found anew at each doping and temperature.", "While one sign of carrier conducts, the coefficient depends on how the relaxation time changes with energy, and not on its length. The second set of values has scattering in proportion to the density of states, which in doped crystals missed measurements by more, nearly always falling short, and sometimes had the wrong sign.", "The highest power factor is sought among the dopings of 10¹⁷ to 10²¹ per cm³ that give the coefficient the carriers' own sign, and leave the Fermi level within 0.5 eV of the gap.", "Doping only moves the Fermi level in the static crystal's bands, which is crude at 10²¹ per cm³. Phonon drag and polarons are left out, and whether the crystal can be so doped or so heated isn't calculated.", "The remaining notes are on the crystal's structure and ground state.", "In our tests on compounds of Rh, Ir, Pd, Pt or Au with oxygen or a halogen, the gap in r²SCAN was typically 30 to 50% narrower than HSE06's, which may itself be too wide."], "caution": "The crystal's structure or ground state is in some doubt; see the notes after the results.", "values": {"net_doping_per_cm3": [1e+18, 1e+19, 1e+20, 1e+21], "seebeck_coefficient_microvolt_per_K": {"300 K": [609, 411, 218, 67], "600 K": [690, 492, 295, 112], "900 K": [729, 531, 333, 139]}, "seebeck_coefficient_with_scattering_by_density_of_states_microvolt_per_K": {"300 K": [564, 367, 179, 39], "600 K": [644, 446, 250, 70], "900 K": [685, 487, 289, 96]}, "seebeck_coefficient_by_axis_microvolt_per_K": {"best conducting": {"300 K": [604, 406, 213, 64], "600 K": [685, 486, 290, 109], "900 K": [724, 526, 328, 135]}, "second": {"300 K": [617, 419, 225, 68], "600 K": [694, 496, 298, 120], "900 K": [738, 539, 342, 149]}, "third": {"300 K": [613, 416, 223, 71], "600 K": [697, 499, 302, 111], "900 K": [729, 531, 333, 137]}}, "conductivity_over_relaxation_time_1e18_per_ohm_m_s": {"300 K": [0.013, 0.13, 1.2, 12], "600 K": [0.012, 0.12, 1.2, 10], "900 K": [0.01, 0.1, 0.99, 8.6]}, "conductivity_over_relaxation_time_by_axis_1e18_per_ohm_m_s": {"best conducting": {"300 K": [0.021, 0.21, 2.0, 18], "600 K": [0.019, 0.19, 1.8, 16], "900 K": [0.015, 0.15, 1.5, 13]}, "second": {"300 K": [0.0085, 0.085, 0.86, 8.7], "600 K": [0.0083, 0.083, 0.83, 7.7], "900 K": [0.0073, 0.073, 0.72, 6.5]}, "third": {"300 K": [0.0084, 0.084, 0.85, 8.4], "600 K": [0.0082, 0.082, 0.82, 7.7], "900 K": [0.0072, 0.072, 0.71, 6.2]}}, "fermi_level_below_the_valence_band_top_eV": {"300 K": [-0.12, -0.06, 0.01, 0.14], "600 K": [-0.29, -0.17, -0.05, 0.12], "900 K": [-0.49, -0.31, -0.13, 0.09]}, "conductivity_mass_in_electron_masses": {"300 K": [2.2, 2.2, 2.3, 2.4], "600 K": [2.4, 2.4, 2.4, 2.7], "900 K": [2.8, 2.8, 2.9, 3.3]}, "seebeck_mass_in_electron_masses": {"300 K": [2.4, 2.4, 2.4, 2.3], "600 K": [2.3, 2.3, 2.3, 2.1], "900 K": [2.1, 2.1, 2.0, 1.8]}, "highest_power_factor_over_relaxation_time_1e10_W_per_m_K2_s": {"300 K": 6.8, "600 K": 15, "900 K": 18}, "doping_at_that_power_factor_per_cm3": {"300 K": 3e+20, "600 K": 5e+20, "900 K": 6e+20}, "seebeck_coefficient_at_that_power_factor_microvolt_per_K": {"300 K": 140, "600 K": 164, "900 K": 184}, "gap_of_these_bands_eV": 2.56}, "structure": {"cell": {"a": 12.284, "b": 6.353, "c": 5.442, "beta": 109.95}, "sites": [["Ba", "4i", 0.2812, 0, 0.8282], ["Pt", "2a", 0, 0, 0], ["Pt", "4h", 0, 0.2519, 0.5], ["O", "4i", 0.0845, 0, 0.3973], ["O", "4i", 0.4086, 0, 0.5499], ["O", "8j", 0.0927, 0.2213, 0.8863]], "relaxed_in": "r²SCAN", "starting_structure": "a calculated one from the Alexandria database"}, "ground_state": {"method": "r²SCAN", "program": "dft", "energy_above_hull_meV_per_atom": 36, "magnetic_order": "none"}, "notes_on_the_results": {"notes": ["The bands are r²SCAN's, corrected by a fit to HSE06's own levels at 39 k-points. Near the edges the fit misses a point that is left out of it by about 3 meV, on average.", "The bands have a gap of 2.56 eV, against a gap of 1.21 eV in r²SCAN with spin–orbit coupling.", "Within 0.3 eV of their top, the valence bands have maxima at the zone-boundary point k = (0, 0, 0.5) (one valley). Here k is in the reciprocal axes of the conventional cell. Valleys with a barrier of under 15 meV between them count as one.", "The remaining notes are on the crystal's structure and ground state.", "Learned potentials relaxed some other structures of this formula and put them higher, and DFT didn't calculate them, so one may still be lower."]}, "run_times": {"this_property": ["r²SCAN+SOC single point with band energies, 4 runs (13 atoms, 48 k-points): from 12 s (bands at 9 k-points) to 52 s (bands at 120 k-points) on 16 vCPUs (Intel Xeon), summing to 1.9 min.", "Gaussian-process model of a hybrid's correction to the bands, 3 runs: 1 s each on 4 vCPUs (AMD EPYC), summing to 3 s.", "HSE06+SOC single point with band energies, 2 runs (13 atoms, 24 k-points, light settings): 2.4 min (bands at 12 k-points) and 2.6 min (bands at 18 k-points) on 16 vCPUs (Intel Xeon).", "BoltzTraP2, band interpolation and Boltzmann transport (13 atoms, 8 bands, 149 irreducible k-points): 4 s on 4 vCPUs (AMD EPYC).", "BoltzTraP2, band interpolation and search for valleys (13 atoms, 8 bands, 149 irreducible k-points): 2 s on 4 vCPUs (AMD EPYC).", "Together these used 1.8 vCPU-hours."]}}